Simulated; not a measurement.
{"formula": "TiAl3", "space_group": "Pm-3m", "property": "dilute substitutional solute", "of": {"solute": "La"}, "method": {"name": "r²SCAN supercell, relaxed in a fixed cell and corrected for its strain", "program": "dft", "known_error": "In pure non-magnetic metals, plain r²SCAN missed 22 measured heats of solution by 0.13 eV on average and up to 0.5, 32 changes of volume by 0.6 Å³ and up to 3.8, with transition metals' the worst, and 18 bindings with a vacancy by 0.07 eV and up to 0.2, and all three heats at saturation were 0.3 to 0.7 eV too high; no compound was checked."}, "notes": ["One atom of La took the place of one of Ti or Al in a supercell of 48 atoms that repeats every 9.7 Å, and the atoms were relaxed in the fixed cell. Each of two unlike sites was calculated."], "caution": "Some of these results are doubtful; see the notes after them.", "structure": {"cell": {"a": 3.956}, "sites": [["Ti", "1a", 0, 0, 0], ["Al", "3c", 0, 0.5, 0.5]], "relaxed_in": "r²SCAN", "starting_structure": "a calculated one from the Materials Cloud three-dimensional crystals database, as copied in the data set Massive Atomic Diversity"}, "values": {"replaces": "Ti", "heat_of_solution_from_its_element_eV": -0.28, "chemical_potential_of_the_replaced_atom_for_that_heat_from_its_element_eV": -1.63, "heat_of_solution_at_saturation_eV": 1.64, "change_of_volume_Å3_per_solute_atom": 21.3, "strongest_binding_with_a_neighbouring_vacancy_that_is_not_rare_at_that_chemical_potential_eV": -0.22, "that_vacancy_is_of": "Ti"}, "ground_state": {"method": "r²SCAN", "program": "dft", "energy_above_hull_meV_per_atom": 33, "magnetic_order": "none"}, "notes_on_the_results": {"notes": ["Its heat of solution on Ti is −0.28 eV, counted from double hcp La (space group P6_3/mmc), so dissolving it gives off heat. That is for the growth of the host that favours the solute most, with a chemical potential, counted from the element at 0 K, of −1.63 eV for Ti, in equilibrium with elemental Al. The heat would be 3.12 eV on Al, in the growth that favours each. So those differences needn't be site preferences. The La prefers the site of Ti to that of Al by 3.62 eV where the host is grown poorest in Ti, and the site of Ti to that of Al by 2.74 eV where it is poorest in Al. At saturation the heat on Ti is 1.64 eV, with chemical potentials, counted from the elements at 0 K, of −1.27 eV for La and −0.97 eV for Ti, in equilibrium with solid LaAl₃ from the Materials Project. The higher the heat at saturation, the less dissolves.", "With the La on Ti, relaxing moves the nearest atoms: 12 Al by 0.10 Å outwards. The La stays on the site, and as nearest neighbours has 12 Al at 2.90 Å. By the cell's stress and the host's bulk modulus, each atom of La would swell the crystal by 21.3 Å³, or 138% of a mean atom's volume. For the fixed cell's strain, 0.14 eV has been taken off its energy there. For a large misfit, larger cells changed the heats by up to 0.2 eV in our three tests, and may change them by more. This state has no moments, and no run started with one on the solute.", "On Al the La would change the volume by +22.9 Å³, and has 8 Al at 2.90 Å and 4 Ti at 2.95 Å.", "Its binding energy with a vacancy of Ti at 3.96 Å is −0.22 eV, so they repel. There the La, which is on Ti, moves 0.01 Å away from the empty site. With other neighbours it is 0.10 eV for Al at 2.80 Å. Each is counted from the solute and the vacancy in cells of their own, with every cell corrected for its strain. A lone vacancy takes −0.47 eV on Ti and 1.07 eV on Al, in the growth for which the heat of solution is given. A kind that takes over 0.3 eV more than the cheapest is rare, and its binding doesn't count.", "No site between the atoms was calculated. Each cell was relaxed again after the La, or a lone vacancy's neighbour, had been pushed 0.3 Å off its place, so that no symmetry could hold it. That gained no more than 0.02 eV. A lower form may still have been missed. Zero-point motion and the entropy of vibrations are left out.", "The remaining notes are on the crystal's structure and ground state.", "The crystal lies 33 meV per atom above another structure of this formula, in space group I4/mmm."]}, "run_times": {"this_property": ["Choice of a supercell: 3 s on 16 vCPUs (Intel Xeon).", "r²SCAN single point, 3 runs (4 atoms, 2,592 k-points): 10 to 18 s each on 4 vCPUs, summing to 45 s.", "r²SCAN single point, 12 runs: from 28 s (47 atoms, 3×3×3 k-mesh, spin-polarised) to 2.5 min (47 atoms, 6×6×6 k-mesh) on 16 vCPUs (AMD EPYC), summing to 14 min.", "r²SCAN relaxation in a fixed cell, 18 runs (3×3×3 k-mesh): from 16 s (48 atoms, 3 steps) to 44 s (48 atoms, 6 steps) on 16 vCPUs (AMD EPYC), summing to 9.1 min.", "Together these used 6.1 vCPU-hours.", "Its runs, timed or not, include those on the perfect crystal, but not any shared ones behind its elements' energies and its competing phases."]}}